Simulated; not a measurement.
{"formula": "Y2CoRh", "space_group": "P4/mmm", "property": "magnetocrystalline anisotropy and orbital moments", "method": {"name": "r²SCAN with spin–orbit coupling, in the projected form, by second variation, summed by tetrahedra", "program": "dft", "known_error": "On 20 ferromagnetic metals in our tests, given their measured structures and orders, it had the measured easy direction for 16 and the anisotropy constant within a factor of two for 10, but another order can reverse its sign. r²SCAN has no unique form for spins that can tilt. On 60 random magnets with small cells, in the DFT code but with smearing, older PAW data and coarser k-meshes, the spin–orbit part in its multicollinear form, which we trust less, differed from the projected form's by a median of 21%, and had the other sign for 6. In the projected form, second variation came within 10% of self-consistent runs for 56 of the 58 of those that had both."}, "notes": ["The anisotropy is for 0 K, and includes the dipolar energy. We haven't tested the orbital moments against measurements.", "The remaining notes are on the crystal's structure and ground state.", "r²SCAN puts the magnetic metals Cr, Fe and Co too low in energy beside many of their compounds, so one that has been made can seem unstable, most of all where that element is among its competing phases.", "r²SCAN can give a metal moments that are too large, or that the real one lacks, and can choose the wrong order."], "values": {"anisotropy_constant_MJ_per_m3": 0.42, "anisotropy_energy_meV_per_magnetic_atom": 0.21, "easy_axis": "c", "direction_is_clear_of_the_k_point_error": true, "orbital_moments_μB": {"spins along c": {"Co": 0.057}, "spins along a": {"Co": 0.055}}}, "structure": {"cell": {"a": 4.826, "c": 3.393}, "sites": [["Y", "2e", 0, 0.5, 0.5], ["Co", "1a", 0, 0, 0], ["Rh", "1c", 0.5, 0.5, 0]], "relaxed_in": "r²SCAN", "starting_structure": "a calculated one from the Alexandria database"}, "ground_state": {"method": "r²SCAN", "program": "dft", "energy_above_hull_meV_per_atom": 37, "magnetic_order": "antiferromagnetic"}, "notes_on_the_results": {"notes": ["In the calculated order, spins are parallel out to 3.39 Å, and opposed in all of the Co–Co pairs at 4.83 Å and in all at 5.90 Å. The real crystal's pattern can be another.", "Spin–orbit coupling is added to the collinear state by second variation. In r²SCAN the spin moments within atomic spheres are Co ±1.50 μB.", "The easy axis is c. Spins at right angles to it, along a, cost 0.208 meV per magnetic atom more, so K = 0.42 MJ/m³, to within about 0.01 from the k-points and how they are summed.", "In meV per magnetic atom, the energy along a less that along c is made of +0.202 from spin–orbit coupling in second variation with smearing, +0.002 from removing the smearing and +0.005 from the dipolar fields between the atoms (without a sample's shape). Half the change in each element's spin–orbit energy is Y −0.190, Co +0.051, Rh +0.340. That splits what two elements cause together equally between them, and would add up to the first part if second order were exact.", "Orbital moments are means over a site's atoms, projected on orthogonalised (Löwdin) atomic orbitals, in second variation, and positive where parallel to the atom's spin.", "The dipolar part is summed over the spin density of the run without spin–orbit coupling. It leaves out each atom's field on itself, taking an atom to be all the points that lie nearest to it. With touching spheres as the atoms, it would be +0.004 meV per magnetic atom, in place of +0.005.", "In its projected form, r²SCAN sees the spin density only along the direction that is being tested, so a tilt of the spins away from that direction has no exchange field.", "The finest k-mesh has 2,048 points. The directions' energies are summed on it by tetrahedra, which have no smearing but converge more slowly with the k-mesh. The density, the spin and orbital moments and the elements' shares have a Gaussian smearing of 0.1 eV. The PAW data and the cutoff, of 561 eV, are the defaults of the DFT code."]}, "run_times": {"this_property": ["r²SCAN single point (8 atoms, 256 k-points, spin-polarised): 26 s on 4 vCPUs (Intel Xeon).", "NumPy and SciPy, dipolar sum over the spin density: 5 s on 4 vCPUs (Intel Xeon).", "r²SCAN single point with force-theorem magnetic anisotropy, continued from the converged state (8 atoms, 256 k-points, 2,048-point k-mesh for the non-self-consistent bands, spin-polarised): 2.7 min on 4 vCPUs (Intel Xeon).", "Together these used 13 vCPU-minutes."]}}